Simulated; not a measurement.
{"formula": "TiPtGe", "space_group": "Pnma", "property": "Seebeck coefficient against doping and temperature", "of": {"carriers": "electrons"}, "method": {"name": "Boltzmann equation at a constant relaxation time, on r²SCAN's bands with spin–orbit coupling", "program": "The DFT code and BoltzTraP2 26.3.1", "known_error": "In our tests on six undoped semimetals at 300 K, it had the wrong sign in four, and missed the measured coefficients by 9 to 177 μV/K. In later tests with the DFT code on ScAs and WSi₂, whose bands overlap by over 1 eV, it had the right signs, and missed their small coefficients by up to 7 μV/K. Our only test on a doped crystal whose bands overlap by over 0.1 eV in r²SCAN was Cu₃SbSe₄, which is really a semiconductor, and there it missed measured coefficients by up to 340 μV/K."}, "notes": ["BoltzTraP2 interpolated the bands from 500 k-points that symmetry leaves distinct, and misses further points near the edges by about 1 meV.", "Each mass is that of one parabolic band with as many electrons and the same conductivity or Seebeck coefficient. Those are of the electrons alone, and count the undoped crystal's own among them.", "The values without an axis are for grains of all orientations side by side.", "While one sign of carrier conducts, the coefficient depends on how the relaxation time changes with energy, and not on its length. The second set of values has scattering in proportion to the density of states, which in doped crystals missed measurements by more, nearly always falling short, and sometimes had the wrong sign. Among undoped semimetals it had the measured sign in CoSi, NbP, NbAs, TaAs and ScAs, but on r²SCAN's bands not in Fe₂VAl.", "Doping only moves the Fermi level in the static crystal's bands, which is crude at 10²¹ per cm³. Phonon drag and polarons are left out, and whether the crystal can be so doped or so heated isn't calculated."], "caution": "Some of these results are doubtful; see the notes after them.", "values": {"net_doping_per_cm3": [1e+18, 1e+19, 1e+20, 1e+21], "seebeck_coefficient_microvolt_per_K": {"300 K": [25, 22, -10, -39], "600 K": [13, 12, 0, -58], "900 K": [12, 11, 5, -39]}, "seebeck_coefficient_with_scattering_by_density_of_states_microvolt_per_K": {"300 K": [-26, -26, -26, -3], "600 K": [-29, -29, -28, -5], "900 K": [-20, -20, -19, -5]}, "seebeck_coefficient_by_axis_microvolt_per_K": {"a": {"300 K": [50, 48, 25, -37], "600 K": [53, 52, 42, -43], "900 K": [47, 46, 41, -13]}, "b": {"300 K": [5, 2, -28, -42], "600 K": [-6, -7, -20, -64], "900 K": [5, 4, -2, -44]}, "c": {"300 K": [26, 22, -16, -35], "600 K": [6, 4, -7, -60], "900 K": [-8, -9, -13, -51]}}, "conductivity_over_relaxation_time_1e18_per_ohm_m_s": {"300 K": [12, 12, 12, 30], "600 K": [20, 20, 20, 28], "900 K": [27, 27, 27, 29]}, "conductivity_over_relaxation_time_by_axis_1e18_per_ohm_m_s": {"a": {"300 K": [11, 11, 10, 17], "600 K": [16, 16, 15, 17], "900 K": [21, 21, 20, 20]}, "b": {"300 K": [15, 15, 15, 43], "600 K": [25, 25, 25, 39], "900 K": [35, 35, 35, 39]}, "c": {"300 K": [12, 12, 12, 30], "600 K": [20, 20, 20, 28], "900 K": [26, 26, 26, 29]}}, "undoped_seebeck_coefficient_microvolt_per_K": {"300 K": 25, "600 K": 13, "900 K": 12}, "undoped_seebeck_coefficient_with_scattering_by_density_of_states_microvolt_per_K": {"300 K": -26, "600 K": -29, "900 K": -20}, "undoped_seebeck_coefficient_by_axis_microvolt_per_K": {"a": {"300 K": 50, "600 K": 54, "900 K": 47}, "b": {"300 K": 6, "600 K": -6, "900 K": 5}, "c": {"300 K": 26, "600 K": 6, "900 K": -8}}, "undoped_conductivity_over_relaxation_time_1e18_per_ohm_m_s": {"300 K": 12, "600 K": 20, "900 K": 27}, "undoped_conductivity_over_relaxation_time_by_axis_1e18_per_ohm_m_s": {"a": {"300 K": 11, "600 K": 16, "900 K": 21}, "b": {"300 K": 15, "600 K": 25, "900 K": 35}, "c": {"300 K": 12, "600 K": 20, "900 K": 26}}, "undoped_carriers_of_each_sign_per_cm3": {"300 K": 1.2e+20, "600 K": 3.1e+20, "900 K": 6.4e+20}, "fermi_level_above_the_conduction_band_bottom_eV": {"300 K": [0.07, 0.07, 0.09, 0.21], "600 K": [0.09, 0.09, 0.1, 0.19], "900 K": [0.1, 0.1, 0.1, 0.17]}, "conductivity_mass_in_electron_masses": {"300 K": [0.54, 0.55, 0.58, 0.94], "600 K": [0.81, 0.81, 0.83, 1.1], "900 K": [1.2, 1.2, 1.3, 1.5]}, "seebeck_mass_in_electron_masses": {"300 K": [1.2, 1.2, 1.3, 1.3], "600 K": [1.4, 1.4, 1.4, 1.5], "900 K": [1.6, 1.6, 1.6, 1.7]}, "highest_power_factor_over_relaxation_time_1e10_W_per_m_K2_s": {"300 K": 6.2, "600 K": 9.4, "900 K": 4.5}, "doping_at_that_power_factor_per_cm3": {"300 K": 5e+20, "600 K": 1e+21, "900 K": 1e+21}, "seebeck_coefficient_at_that_power_factor_microvolt_per_K": {"300 K": -55, "600 K": -58, "900 K": -39}, "overlap_of_these_bands_eV": 0.14}, "structure": {"cell": {"a": 6.406, "b": 3.88, "c": 7.516}, "sites": [["Ti", "4c", 0.0314, 0.25, 0.1819], ["Pt", "4c", 0.1458, 0.25, 0.5648], ["Ge", "4c", 0.2451, 0.25, 0.8788]], "relaxed_in": "r²SCAN", "starting_structure": "a calculated one from the Materials Cloud three-dimensional crystals database, as copied in the data set Massive Atomic Diversity"}, "ground_state": {"method": "r²SCAN", "program": "dft", "energy_above_hull_meV_per_atom": 131, "magnetic_order": "none"}, "notes_on_the_results": {"notes": ["The undoped crystal's own electrons and holes change the coefficient by 10 μV/K or more up to 10²⁰ per cm³ at 300 K, up to 10²¹ at 600 K and up to 10²¹ at 900 K, and the second set's often at heavier doping and lower temperature too. Those values, of which some even have their sign reversed, hang on the overlap, and on giving electrons and holes the same relaxation time. HSE06 gives these bands no gap.", "The bands have an overlap of 0.14 eV, against an overlap of 0.19 eV without spin–orbit coupling. A narrow gap or an overlap can change much with the method, and these results with it.", "Within 0.3 eV of their bottom, the conduction bands have minima at a point near k = (0.32, 0, 0.35) (4 valleys). Here k is in the reciprocal axes of the conventional cell. Valleys with a barrier of under 15 meV between them count as one.", "If the real crystal has a gap, even HSE06 may leave it too narrow or closed, since the structure was relaxed without one, which can move the bonds that set it.", "The undoped values hang on the overlap, and the coefficient above all on the assumption that electrons and holes have the same relaxation time. At 300, 600 and 900 K the two sets disagree even in its sign, so the bands alone don't settle it.", "The highest power factor is sought among the dopings of 10¹⁷ to 10²¹ per cm³ that give the coefficient the carriers' own sign, and leave the Fermi level within 0.5 eV of the overlap. At 600 and 900 K it is still rising at one of those limits. At 300, 600 and 900 K its coefficient is under 100 μV/K in size, so the carriers' own conduction of heat would leave a poor thermoelectric.", "The remaining notes are on the crystal's structure and ground state.", "The crystal lies 131 meV per atom above another structure of this formula, one from the Materials Project in space group F-43m.", "The ground state's bands, in r²SCAN, touch or overlap only slightly, and that functional can close a real gap."]}, "run_times": {"this_property": ["r²SCAN+SOC single point with band energies, 5 runs (12 atoms, 280 k-points): from 31 s (bands at 52 k-points) to 52 s (bands at 169 k-points) on 16 vCPUs (AMD EPYC), summing to 3.6 min.", "BoltzTraP2, band interpolation and Boltzmann transport (12 atoms, 14 bands, 500 irreducible k-points): 21 s on 4 vCPUs (AMD EPYC).", "BoltzTraP2, band interpolation and search for valleys (12 atoms, 14 bands, 500 irreducible k-points): 17 s on 4 vCPUs (AMD EPYC).", "Together these used 60 vCPU-minutes."]}}